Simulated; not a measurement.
{"formula": "Ba2Cd", "space_group": "I4/mmm", "property": "Bader charges", "method": {"name": "r²SCAN+rVV10, with Bader's analysis of the density", "program": "our DFT code", "known_error": "In our tests on over 100 crystals, our DFT code's and VASP's mean charges of an element differed by 0.01 e in the median, and by about 0.3 e at most, in perchlorates, where our DFT code's match a calculation with all the electrons."}, "notes": ["A Bader charge is not an oxidation state: in a salt it's usually smaller, and in an alloy it also counts how the atoms share the space.", "Our own script averages the atoms' charges, and gives any maximum of the density on a bond between two like atoms of a non-metal or metalloid to those atoms.", "Electrons between the atoms, as in an electride, count as an atom's unless the density has a maximum there."], "caution": "The crystal's structure or ground state is in some doubt; see the notes after the results.", "structure": {"cell": {"a": 4.246, "c": 15.285}, "sites": [["Ba", "4e", 0, 0, 0.3702], ["Cd", "2a", 0, 0, 0]], "relaxed_in": "r²SCAN+rVV10", "starting_structure": "a measured one from the Crystallography Open Database"}, "values": {"mean_charges_e": {"Ba": 0.77, "Cd": -1.55}, "mean_basin_volumes_Å3": {"Ba": 43.0, "Cd": 51.9}}, "ground_state": {"method": "r²SCAN+rVV10", "program": "our DFT code", "energy_above_hull_meV_per_atom": 0, "magnetic_order": "none"}, "notes_on_the_results": {"notes": ["The remaining notes are on the crystal's structure and ground state.", "Learned potentials relaxed some other structures of this formula and put them higher, and DFT didn't calculate them, so one may still be lower."]}, "run_times": {"this_property": ["Our DFT code, r²SCAN+rVV10 single point with Bader charges (3 atoms, 1,728 k-points): 19 s on 4 vCPUs (AMD EPYC)."]}}